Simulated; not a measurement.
{"formula": "CaPd9In2", "space_group": "P4/mmm", "property": "optical response and colour of a metal", "method": {"name": "r²SCAN", "program": "dft", "known_error": "In our tests on 21 metals, its reflectance near 633 nm missed the measured one by 4 percentage points in the median, but by 19 to 28 in copper, TiN and AuAl₂, and in an earlier test by 38 in VN."}, "notes": ["The spectrum is that of independent particles, without local fields or spin–orbit coupling. The free electrons' damping isn't calculated, but taken as 0.1 eV. The transitions between bands are smeared by 0.1 eV, and their lifetimes, which would smooth peaks and dips, are left out.", "A reflectance is a flat surface's at normal incidence, and the colour is that of its mirror reflection in daylight. They and ε are means over polarisations. The film is free-standing and has that mean ε, and the sunlight is AM1.5G. The sphere is far smaller than the wavelength, and a value for a range is a mean over photon energy.", "The lowest plasmon is taken as the first energy at which ε₁ rises through zero with an ε₂ under 2, or under 5 if that zero is sharp."], "structure": {"cell": {"a": 4.033, "c": 12.08}, "sites": [["Ca", "1a", 0, 0, 0], ["Pd", "1c", 0.5, 0.5, 0], ["Pd", "2e", 0, 0.5, 0.5], ["Pd", "2h", 0.5, 0.5, 0.3352], ["Pd", "4i", 0, 0.5, 0.1754], ["In", "2g", 0, 0, 0.3374]], "relaxed_in": "r²SCAN", "starting_structure": "a calculated one from the Alexandria database"}, "values": {"unscreened_plasma_energy_of_free_electrons_eV": 3.86, "least_unscreened_plasma_energy_over_polarisations_eV": 3.51, "polarisation_of_plasmon_and_onset": "across c", "lowest_plasmon_eV": null, "interband_onset_eV": null, "reflectance_percent": {"450 nm": 60, "550 nm": 58, "633 nm": 58, "650 nm": 58}, "permittivity_at_633_nm": {"ε1": -3.6, "ε2": 22}, "interband_ε2": {"0.5 eV": 75, "0.75 eV": 64, "1 eV": 37, "1.25 eV": 24, "1.5 eV": 24, "2 eV": 21, "3 eV": 9.5, "5 eV": 5.3}, "plasmonic_quality_−ε1/ε2_at_633_nm": 0.17, "colour_CIELAB": {"L*": 81, "a*": 0, "b*": -1, "C*": 1}, "sunlight_absorbed_by_an_opaque_piece_percent": 38, "daylight_through_a_10_nm_film_percent": 22, "width_of_hyperbolic_range_eV": 0.0, "absorption_of_a_small_sphere_in_water_um2_per_um3": {"400 to 700 nm": 18, "700 to 1350 nm": 5.4}, "mean_interband_ε2_from_800_to_2500_nm": 42}, "ground_state": {"method": "r²SCAN", "program": "dft", "energy_above_hull_meV_per_atom": 42, "magnetic_order": "none"}, "notes_on_the_results": {"notes": ["The free electrons' plasma energy is 3.86 eV (4.0 across c and 3.5 along c). The plasmon is given for light polarised across c, where the crystal conducts best. That polarisation's ε₁ first rises through zero at 8.03 eV, but with an ε₂ of 2.7 that is too damped to count as a plasmon. With such a loss a zero counts only if its width is under a fifth of its energy, and this one's width is 5.81 eV. That polarisation has no plasmon up to 24 eV.", "For light polarised across c, the ε₂ of the transitions between bands is already over 1 at 0.3 eV, the lowest energy that is looked at, so no onset is given.", "At 633 nm, depending on the polarisation, it reflects 60% across c and 56% along c, a contrast of 3 points by the unrounded values.", "The absorption of a small sphere of it in water has no strong, clear peak between 0.5 and 5 eV, but rises to 86 μm² per μm³ by 5 eV. The sphere's plasmon needs ε₁ near −3.5 and a small ε₂.", "From 6.91 eV to 7.40 eV, ε₁ is negative for one polarisation and positive for another, and that is the widest of several such stretches. But to count as hyperbolic it has to be larger in size than ε₂ in both, and no such range is 0.05 eV wide. Within that stretch it comes nearest at 7.00 eV, where ε is −0.17 + 3.5i across c and 0.11 + 3.6i along c."]}, "run_times": {"this_property": ["r²SCAN single point with independent-particle optics (12 atoms, 324 k-points, 162-point k-mesh for the optics, 209 bands, k·p interpolation between the k-points): 3.3 min on 4 vCPUs (AMD EPYC)."]}}